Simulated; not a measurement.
{"formula": "CaAgMoCl6", "space_group": "P-31c", "property": "orbital make-up of the electronic states", "method": {"name": "r²SCAN+U+rVV10 (U = 2.7 eV on Mo), with Löwdin's projections of the states", "program": "our DFT code", "known_error": "In our tests on eleven compounds of Cr to Ni, VASP's U, which acts on other orbitals than our DFT code's, gave the d states 1 to 9 points more of the valence edge, in one made the lowest empty state another band's, and moved the d states' centre up by up to 0.4 eV and the anion's p down by up to 0.6 in the five where those were compared, while another choice of orbitals often changes a share by 10 to 60% of itself."}, "notes": ["Our DFT code projects the states on free atoms' orbitals, made orthogonal by Löwdin's method, and our own script averages over energy, so counts and shares are approximate.", "A shell's centre is the mean energy of the middle 80% of its filled states, over all its element's atoms, and its marks are the means around their 10% and 90% points. Its count includes its share of the bonds, so a formally empty shell has one too.", "Energies are from the valence-band top, and states are counted down to −12 eV, or −17 for Mo 4d and Cl 3p. A shell may have gaps between its marks, so its centre is a mean and needn't be a level. Weight in a distant band can pull a mark far out, and the centre too.", "The U lowers the filled states of the shell that it acts on and raises the empty ones, so these figures depend on its size.", "The shares of the highest filled and the lowest empty state are means over any states that are degenerate with them. Those within 0.3 eV can differ, since a flatter band nearby can outweigh that state.", "The rest of the states lies in shells that aren't named, such as most elements' outer s, or in no orbital, as between the atoms. Most metals' empty p shells aren't projected on, so their neighbours' counts and shares take in part of that weight.", "The empty d shell of Ca is projected on for the shares, and not for the counts.", "The d shell of Ca is wide enough to take in part of the neighbours' states, so its weight in the filled states can be too high.", "The remaining notes are on the crystal's structure and ground state.", "r²SCAN+U+rVV10 can choose the wrong magnetic order, or give one to a crystal that really has none."], "caution": "The crystal's structure or ground state is in some doubt; see the notes after the results.", "structure": {"cell": {"a": 6.622, "c": 11.656}, "sites": [["Ag", "2b", 0, 0, 0], ["Ca", "2c", "1/3", "2/3", 0.25], ["Mo", "2d", "2/3", "1/3", 0.25], ["Cl", "12i", 0.0275, 0.3617, 0.6269]], "relaxed_in": "r²SCAN+U+rVV10 (U = 2.7 eV on Mo)", "starting_structure": "a calculated one from the Alexandria database"}, "values": {"filled_shells": {"Ag 4d": {"electrons_per_atom": 9.9, "centre_eV": -1.6, "lower_mark_eV": -3.3, "upper_mark_eV": -0.5}, "Mo 4d": {"electrons_per_atom": 4.5, "centre_eV": -2.89, "lower_mark_eV": null, "upper_mark_eV": -0.5}, "Cl 3p": {"electrons_per_atom": 5.6, "centre_eV": -2.7, "lower_mark_eV": -4.2, "upper_mark_eV": -1.0}}, "shares_within_0.3_eV_of_the_valence_band_top_percent": {"Cl 3p": 44, "Ag 4d": 33, "Mo 4d": 20, "Ca 3d": 1, "the rest": 2}, "shares_within_0.3_eV_of_the_conduction_band_bottom_percent": {"Mo 4d": 56, "Cl 3p": 22, "Ca 3d": 1, "the rest": 20}, "shares_of_the_highest_filled_state_percent": {"Cl 3p": 44, "Ag 4d": 33, "Mo 4d": 20, "Ca 3d": 1, "the rest": 2}, "shares_of_the_lowest_empty_state_percent": {"Mo 4d": 54, "Cl 3p": 18, "Ca 3d": 1, "the rest": 26}, "other_spins_edge_below_the_valence_band_top_eV": 0.26, "other_spins_edge_above_the_conduction_band_bottom_eV": 0.29, "top_and_bottom_have_opposite_spins": false}, "ground_state": {"method": "r²SCAN+U+rVV10", "program": "our DFT code", "energy_above_hull_meV_per_atom": 19, "magnetic_order": "ferromagnetic", "kind_of_order_is_decided_in_this_method": false}, "notes_on_the_results": {"notes": ["Part of Mo 4d lies far down, among the s bands, which pull its lower mark down to −6.4 eV, so that isn't given as a value.", "The remaining notes are on the crystal's structure and ground state.", "The magnetic order is undecided, since the lowest states are too close to rank with confidence.", "The gap depends on the order: in r²SCAN+U+rVV10 and on the same k-points, another state, with opposed spins and no net moment, has a gap that is 0.15 eV wider.", "The gap in r²SCAN+U+rVV10 may be too narrow, but a U on Mo or W can also open a gap in a crystal that is really a metal."]}, "run_times": {"this_property": ["Our DFT code, r²SCAN+U+rVV10 single point with density of states, 2 runs (18 atoms, 75 k-points, 500-point k-mesh for the density of states, spin-polarised): 91 s to 1.9 min each on 16 vCPUs (Intel Xeon).", "Of these, the runs added for the analysis of the shells (methods run: r²SCAN+U+rVV10) used 30 vCPU-minutes.", "Of these, the runs added for the analysis of the band edges (methods run: r²SCAN+U+rVV10) used 24 vCPU-minutes.", "A calculation may also rest on runs that weren't added for it."]}}